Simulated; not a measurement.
{"formula": "Ni21Sb2P6", "space_group": "Fm-3m", "property": "plasma frequency and Fermi velocity", "method": {"name": "r²SCAN", "program": "The DFT code and BoltzTraP2 26.3.1", "known_error": "In our tests on 28 metals, its plasma frequencies missed the measured ones by 13% in the median and were mostly too high, most of all in the magnets Fe and FeSn, at 1.7 and 2.6 times the measured."}, "notes": ["BoltzTraP2 interpolated the bands from 165 irreducible k-points. The sums over the Fermi surface are at 300 K, without spin–orbit coupling. The plasma frequency is Drude's, unscreened. All electrons are taken to have one mean free path λ, which isn't calculated. Correlations that make electrons heavier are left out."], "structure": {"cell": {"a": 11.018}, "sites": [["Ni", "4a", 0, 0, 0], ["Ni", "32f", 0.3825, 0.3825, 0.3825], ["Ni", "48h", 0, 0.1739, 0.1739], ["Sb", "8c", 0.25, 0.25, 0.25], ["P", "24e", 0.2623, 0, 0]], "relaxed_in": "r²SCAN", "starting_structure": "a calculated one from the Alexandria database"}, "values": {"plasma_frequency_eV": 1.5, "rms_fermi_velocity_1e5_m_per_s": 1.32, "resistivity_times_mean_free_path_1e-16_ohm_m2": 33.1}, "ground_state": {"method": "r²SCAN", "program": "dft", "energy_above_hull_meV_per_atom": 20, "magnetic_order": "none"}, "notes_on_the_results": {"notes": ["On their own k-mesh, these sums have 0.57 states per eV and atom at the Fermi level."]}, "run_times": {"this_property": ["r²SCAN single point with band energies, 7 runs (29 atoms, 5×5×5 k-mesh): from 11 s (bands at 16 k-points) to 2.7 min (bands at 320 k-points) on 16 vCPUs, summing to 8.1 min.", "BoltzTraP2, band interpolation and Boltzmann transport, 4 runs (29 atoms, 11 bands): from 4 s (165 irreducible k-points) to 6 s (72 irreducible k-points) on 4 vCPUs (AMD EPYC), summing to 20 s.", "Together these used 2.2 vCPU-hours."]}}